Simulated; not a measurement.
{"formula": "Ca2CoSi2O7", "space_group": "P-42_1m", "property": "magnetic ground state among collinear orders", "method": {"name": "r²SCAN+U (U = 2.3 eV on Co)", "program": "dft", "known_error": "On oxides and halides with a U in our tests, it told rightly whether a magnet has a net moment or is an antiferromagnet in 158 of 184, missed measured ordered moments by 0.3 μB on average, and gave an order to 10 of 11 that really have none."}, "notes": ["The moments are spins alone, and a site's is that within a sphere whose radius is about 0.4 of its atom's shortest bond.", "A label such as O3 counts that element's sites, in the structure's order.", "In our tests on oxides, the gap in r²SCAN with a U missed measured ones by 0.5 eV on average, and was about as often too wide as too narrow."], "caution": "Some of these results are doubtful; see the notes after them.", "values": {"magnetic_order": "antiferromagnetic", "kind_of_order_is_decided_in_this_method": true, "net_moment_μB_per_formula_unit": 0.0, "site_moments_μB": {"Co": [2.5, -2.5], "O3": [0.04, -0.04]}, "list_of_orders": [{"order": "the ground state's order (spins opposed in none of the Co–Co pairs at 5.00 Å and all at 5.54 Å)", "energy_meV_per_magnetic_atom": -3.4}, {"order": "spins opposed in all of the Co–Co pairs at 5.00 Å and all at 5.54 Å", "energy_meV_per_magnetic_atom": -3.3}, {"order": "spins opposed in all of the Co–Co pairs at 5.00 Å and half at 5.54 Å", "energy_meV_per_magnetic_atom": -1.6}, {"order": "spins opposed in none of the Co–Co pairs at 5.00 Å and half at 5.54 Å", "energy_meV_per_magnetic_atom": -1.6}, {"order": "parallel spins", "energy_meV_per_magnetic_atom": 0}]}, "structure": {"cell": {"a": 7.832, "c": 5.003}, "sites": [["Ca", "4e", 0.1692, 0.6692, 0.4992], ["Co", "2a", 0, 0, 0], ["Si", "4e", 0.3592, 0.8592, 0.0699], ["O", "2c", 0, 0.5, 0.8147], ["O", "4e", 0.3571, 0.8571, 0.7506], ["O", "8f", 0.0817, 0.1863, 0.7755]], "relaxed_in": "r²SCAN+U (U = 2.3 eV on Co)", "starting_structure": "a calculated one from the Materials Project"}, "measured": ["The measured magnetic order is antiferromagnetic, k = (0, 0, 0), at 3.5 K, by neutron diffraction, on a powder (Soda et al., arXiv:1703.05476, 2017).", "The measured ordered moment of its Co atoms is 3.1 ± 0.2 μB, at 2 K, by neutron diffraction, on a single crystal (Soda et al., arXiv:1703.05476, 2017).", "A real order can be non-collinear, or repeat over a longer distance than any of the few arrangements that are calculated.", "An ordered moment that is measured by neutrons includes the orbital part, and in an antiferromagnet is lowered by zero-point fluctuations of the spins, while a calculated one is the spin within a sphere."], "ground_state": {"method": "r²SCAN+U", "program": "dft", "energy_above_hull_meV_per_atom": 15}, "notes_on_the_results": {"notes": ["By their coarse meshes of k-points, the list's energies can be several meV off.", "Spins are parallel out to 5.00 Å, and opposed in all of the Co–Co pairs at 5.54 Å and in all at 7.46 Å. The spins form alternating (100) layers, 3.9 Å apart.", "This is the lowest state found from seven collinear starts. The list's distances and energies, per Co, are from rougher runs with fewer k-points, on the structure relaxed from parallel spins. With the full k-points, and relaxed only where that promised a gain, this state lies 3.4 meV per Co below parallel spins. The list leaves out further states, from 0.0 up.", "The electrons with a U may settle in several states, and this is the lowest that a search found in this cell."]}}